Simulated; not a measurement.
{"formula": "RbNaCo2Cl8", "space_group": "P1", "property": "band gap", "method": {"name": "HSE06, without phonons or spin–orbit coupling", "program": "dft", "known_error": "In our tests on 44 magnetic insulators of 3d metals, HSE06 missed the measured gap, mostly an edge of absorption, by 0.7 eV on average, and was usually too wide."}, "notes": ["Whether the gap is direct is judged in the zone of the magnetic cell, which is twice as large as the crystal's primitive cell and folds its bands.", "Excitations within a partly filled d shell can absorb light far below this gap.", "The remaining notes are on the crystal's structure and ground state.", "r²SCAN+U+rVV10 can choose the wrong magnetic order, or give one to a crystal that really has none.", "With a U, an order of the d orbitals can distort a crystal far more than it really does."], "values": {"band_gap_eV": 2.53, "gap_type": "direct", "least_direct_gap_eV": 2.53, "sizes_of_the_largest_moments_within_atomic_spheres_μB": {"Co": 2.93, "Cl": 0.18}}, "structure": {"cell": {"a": 6.306, "b": 6.385, "c": 9.645, "alpha": 90.7, "beta": 108.16, "gamma": 119.52}, "sites": [["Rb", "1a", 0, 0, 0], ["Na", "1a", 0.0004, 0.5114, 0.5002], ["Co", "1a", 0.493, 0.7469, 0.2457], ["Co", "1a", 0.4981, 0.2508, 0.7554], ["Cl", "1a", 0.1134, 0.2092, 0.6748], ["Cl", "1a", 0.2288, 0.4315, 0.3171], ["Cl", "1a", 0.3179, 0.6585, 0.0038], ["Cl", "1a", 0.4764, 0.9122, 0.6869], ["Cl", "1a", 0.5333, 0.0885, 0.3273], ["Cl", "1a", 0.648, 0.3152, 0.9973], ["Cl", "1a", 0.7576, 0.5659, 0.6817], ["Cl", "1a", 0.883, 0.7998, 0.3154]], "relaxed_in": "r²SCAN+U+rVV10 (U = 2.3 eV on Co)", "starting_structure": "a calculated one from the Alexandria database"}, "ground_state": {"method": "r²SCAN+U+rVV10", "program": "dft", "energy_above_hull_meV_per_atom": 84, "band_gap_eV": 1.47, "magnetic_order": "antiferromagnetic"}, "notes_on_the_results": {"notes": ["The remaining notes are on the crystal's structure and ground state.", "The crystal's relaxation began in space group R-3 with 12 atoms in the primitive cell, and didn't keep that symmetry."]}, "run_times": {"this_property": ["HSE06 single point with band energies (24 atoms, 18 k-points, bands at 7 k-points, spin-polarised): 2.7 min on 32 vCPUs (Intel Xeon)."]}}